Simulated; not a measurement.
{"formula": "RbKGeSe3", "space_group": "P-1", "property": "band gap", "method": {"name": "HSE06, without phonons or spin–orbit coupling, but for the values that name the coupling", "program": "dft", "known_error": "In our tests on 150 semiconductors to which it gave 1 to 4 eV, HSE06 missed the measured gap by 0.3 eV on average, and was up to about 1 eV too narrow in ionic ones."}, "notes": ["Coordinates of k are in the reciprocal axes of the conventional cell."], "values": {"band_gap_eV": 2.54, "gap_type": "indirect", "valence_top_at": "zone-boundary point k = (0, 0.5, −0.5)", "conduction_bottom_at": "zone-boundary point k = (0, 0.5, 0)", "least_direct_gap_eV": 2.63, "least_direct_gap_at": "zone-boundary point k = (0, 0.5, 0)", "band_gap_with_spin_orbit_eV": 2.52}, "structure": {"cell": {"a": 6.984, "b": 7.836, "c": 8.643, "alpha": 87.66, "beta": 70.26, "gamma": 61.37}, "sites": [["Rb", "2i", 0.1123, 0.0521, 0.1834], ["K", "2i", 0.2895, 0.3008, 0.6258], ["Ge", "2i", 0.4254, 0.4402, 0.1895], ["Se", "2i", 0.1943, 0.6784, 0.4189], ["Se", "2i", 0.2425, 0.5247, -0.0202], ["Se", "2i", 0.4494, 0.8822, 0.7694]], "relaxed_in": "r²SCAN+rVV10", "starting_structure": "a calculated one from the Open Quantum Materials Database"}, "ground_state": {"method": "r²SCAN+rVV10", "program": "dft", "energy_above_hull_meV_per_atom": 0, "band_gap_eV": 1.9, "magnetic_order": "none"}, "notes_on_the_results": {"notes": ["The gap with spin–orbit coupling is HSE06's, less the 0.02 eV that the coupling takes from the gap in r²SCAN on this structure."]}, "run_times": {"this_property": ["HSE06 single point with band energies (12 atoms, 36 k-points, bands at 7 k-points): 36 s on 32 vCPUs (Intel Xeon).", "r²SCAN single point (12 atoms, 36 k-points): 15 s on 4 vCPUs (Intel Xeon).", "r²SCAN single point (12 atoms, 120 k-points): 37 s on 16 vCPUs (Intel Xeon).", "r²SCAN single point with band energies, 2 runs (12 atoms, 36 k-points): 9 s (bands at 52 k-points) and 15 s (bands at 105 k-points) on 16 vCPUs.", "r²SCAN single point with band energies (12 atoms, 36 k-points, bands at 15 k-points): 20 s on 4 vCPUs (Intel Xeon).", "r²SCAN+SOC single point with band energies (12 atoms, 36 k-points, with a search for the band edges over many further k-points): 20 s on 16 vCPUs (AMD EPYC).", "Together these used 43 vCPU-minutes.", "Of these, the runs added for a study of the band edges with spin–orbit coupling (methods run: r²SCAN, r²SCAN+SOC) used 24 vCPU-minutes.", "A calculation may also rest on runs that weren't added for it."]}}